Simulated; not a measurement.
{"material": "LaPt₂ on AlGaAs₂(001)", "family": "metallic compounds on III–V and II–VI semiconductors", "design": {"semiconductor": "AlGaAs2", "face": "(001)", "contact": "LaPt2"}, "name": "LaPt₂ on AlGaAs₂(001)", "semiconductor": "AlGaAs2", "semiconductor_face": "(001)", "contact": "LaPt2", "contact_structure": "relaxed from COD 1523578", "contact_space_group": "Fd-3m", "spin": "none, so any magnetic order is left out", "terminating_element": null, "segregated_element": null, "method": "Periodic cells of alternating semiconductor and contact, each with two interfaces and its own orientation of the contact, which takes the strain. The learned potential PET-MAD chose each cell's endings and arrangement. Our DFT code then relaxed all but the semiconductor's middle in r²SCAN (PAW, 480 eV). A barrier joins r²SCAN's Fermi level to the bulk's HSE06 band edges through the electrostatic potential in that middle, with spin–orbit coupling in the valence edge. It and the interface energy are means of the cell's two interfaces. The interface energy is against the bulk semiconductor and the strained contact, whose strain energy is the learned potential's, at the chemical potentials given, which are in the middle of any range that is left free, and against the pure element for any added atoms. That with no reservoir has each cell at the potentials that favour it least, of those that the two crystals allow with the difference between the two mixed elements held as given. A relaxation has settled once its forces are under 0.12 eV/Å and the next step promises under 0.03 eV, or once they are under 0.35 eV/Å and two steps have gained under 0.03 eV.", "check_against_measurements": {"summary": "This method failed its comparison with measurements on such contacts. Against 47 published barriers of cleanly laid contacts on III–V crystals, nearly all pure metals and two on an antimony-covered face, it was 0.30 eV off (root mean square), and 0.19 eV too low on average. The difference between two contacts on one crystal was 0.22 eV off, which is worse than the 0.17 eV of predicting none, though the difference between two semiconductors under one metal did beat that. These compounds, the ordered alloys and interface energies are unchecked. So these values are this method's, and aren't known to be a real contact's.", "properties": {}}, "notes": ["with one cell, the barrier is that of the arrangement found, and another search could give a different one", "arsenic's chemical potential is against its layers as r²SCAN relaxed them, which lie much further apart than in grey arsenic", "every interface is clean and at 0 K; the search lets the outer 3 to 4 Å of each crystal mix, which for a reactive metal can take up most or all of the contact, as that may be only 11 Å thick", "the search is short and can miss the lowest arrangement, and the barriers have no image lowering or band bending", "the k-mesh is shifted to leave out the zone's centre, so states at a band's very edge aren't sampled; a negative barrier means that the Fermi level lies in the band, and its size is rough", "VASP supplied the band edges' small steps from the k-mesh to the true extrema, and the spin–orbit shift", "the two mixed elements' chemical potentials differ as the energies of formation of AlAs and GaAs do, or as nearly as the contact allows", "AlGaAs₂ is an ordered crystal, which stands for the alloy with equal parts", "a parent compound's calculated gap is 0.2 to 0.4 eV too narrow, so this crystal's is probably narrower than the real alloy's"], "caution": "Some of these results are doubtful; see the notes after them.", "electron_barrier_eV": 0.66, "hole_barrier_eV": 1.08, "hse06_band_gap_eV": 1.74, "interface_energy_J_per_m2": 0.01, "interface_energy_with_no_reservoir_J_per_m2": 0.84, "values_are": "means over the cells", "cells_without_a_result": 0, "barrier_standard_error_eV": 0.14, "barrier_standard_error_is": "from the 0.14 eV by which such a contact's cells usually scatter", "chemical_potentials_against_the_elements_eV": {"Al": -0.79, "Ga": -0.45, "As": -0.45, "La": -1.74, "Pt": -0.87}, "cells": [{"contact_face": "(111)", "contact_strains_percent": [2.7, -1.2], "area_angstrom2": 80.6, "formula": "Al20As45Ga20La22Pt37", "electron_barrier_eV": 0.66, "hole_barrier_eV": 1.08, "interface_energy_J_per_m2": 0.01, "rough_electron_barriers_at_the_semiconductors_upper_and_lower_faces_from_the_field_in_its_middle_eV": [0.61, 0.71], "k_mesh": [6, 2, 1], "largest_force_eV_per_angstrom": 0.113, "relaxation_settled": true, "thickest_mixed_layer_angstrom": 0.0, "contact_atoms": 59, "contact_atoms_over_3.6_angstrom_from_the_semiconductors": 45, "structure_from_the_learned_potential": {"lattice_angstrom": [[4.015, 4.015, 0.0], [-12.044, 8.029, 0.0], [-0.479, 0.514, 40.06]], "species": ["Pt", "Pt", "Pt", "Pt", "Pt", "Pt", "Pt", "Pt", "Pt", "Pt", "La", "Pt", "La", "La", "La", "La", "As", "As", "As", "As", "As", "Al", "Al", "Al", "Al", "Al", "As", "As", "As", "As", "As", "Ga", "Ga", "Ga", "Ga", "Ga", "As", "As", "As", "As", "As", "Al", "Al", "Al", "Al", "Al", "As", "As", "As", "As", "As", "Ga", "Ga", "Ga", "Ga", "Ga", "As", "As", "As", "As", "As", "Al", "Al", "Al", "Al", "Al", "As", "As", "As", "As", "As", "Ga", "Ga", "Ga", "Ga", "Ga", "As", "As", "As", "As", "As", "Al", "Al", "Al", "Al", "Al", "As", "As", "As", "As", "As", "Ga", "Ga", "Ga", "Ga", "Ga", "As", "As", "As", "As", "As", "La", "La", "La", "La", "La", "Pt", "Pt", "Pt", "Pt", "Pt", "Pt", "Pt", "Pt", "Pt", "Pt", "Pt", "La", "La", "La", "Pt", "Pt", "Pt", "La", "La", "La", "Pt", "Pt", "Pt", "Pt", "Pt", "Pt", "Pt", "Pt", "Pt", "La", "La", "La", "Pt", "Pt", "Pt", "La", "La", "La"], "cartesian_positions_angstrom": [[-4.811, 6.729, -15.648], [-5.524, 9.432, -15.729], [-7.508, 7.468, -15.708], [0.571, 5.285, -15.559], [-2.083, 6.049, -15.573], [-4.094, 3.984, -15.525], [-0.698, 0.553, -15.513], [1.409, 2.609, -15.51], [-10.135, 8.025, -15.443], [-1.968, 4.034, -13.746], [-8.128, 10.194, -13.537], [-6.025, 7.992, -13.564], [0.017, 2.022, -12.973], [-4.002, 6.0, -12.85], [-8.153, 6.125, -12.902], [-0.002, 6.075, -12.796], [-10.057, 8.057, -11.588], [2.038, 3.997, -11.561], [-2.052, 8.067, -11.526], [-1.965, 3.997, -11.251], [-6.069, 8.053, -11.168], [-9.986, 10.04, -10.03], [-1.956, 1.884, -9.917], [-2.01, 6.117, -9.898], [-6.068, 10.185, -9.931], [-6.058, 5.951, -9.881], [0.061, 1.987, -8.552], [0.024, 6.022, -8.537], [-4.025, 6.019, -8.508], [-8.048, 10.064, -8.52], [-8.072, 6.034, -8.506], [-0.001, 3.999, -7.118], [0.001, 0.012, -7.082], [-8.023, 8.048, -7.095], [-3.987, 4.008, -7.083], [-4.04, 8.039, -7.082], [-10.03, 8.03, -5.672], [-2.006, 8.028, -5.686], [-6.032, 8.031, -5.66], [2.001, 4.019, -5.678], [-1.989, 4.011, -5.67], [-6.022, 10.037, -4.256], [-2.007, 6.022, -4.256], [-6.022, 6.022, -4.256], [-10.037, 10.037, -4.256], [-2.007, 2.007, -4.256], [-8.029, 6.022, -2.844], [0.0, 6.022, -2.844], [-4.015, 6.022, -2.844], [-8.029, 10.037, -2.844], [0.0, 2.007, -2.844], [-8.029, 8.029, -1.422], [-4.015, 4.015, -1.422], [-4.015, 8.029, -1.422], [0.0, 0.0, -1.422], [0.0, 4.015, -1.422], [-10.037, 8.029, 0.0], [-2.007, 8.029, 0.0], [-6.022, 8.029, 0.0], [2.007, 4.015, 0.0], [-2.007, 4.015, 0.0], [-6.022, 10.037, 1.411], [-2.007, 6.022, 1.411], [-6.022, 6.022, 1.411], [-10.037, 10.037, 1.411], [-2.007, 2.007, 1.411], [-8.029, 6.022, 2.822], [0.0, 6.022, 2.822], [-4.015, 6.022, 2.822], [-8.029, 10.037, 2.822], [0.0, 2.007, 2.822], [-8.029, 8.029, 4.245], [-4.015, 4.015, 4.245], [-4.015, 8.029, 4.245], [0.0, 0.0, 4.245], [0.0, 4.015, 4.245], [-10.032, 8.016, 5.673], [-2.006, 8.018, 5.681], [-6.026, 8.034, 5.683], [2.009, 4.011, 5.695], [-2.009, 4.017, 5.67], [-2.014, 2.024, 7.077], [-2.032, 6.01, 7.087], [-6.029, 6.019, 7.069], [-10.028, 10.01, 7.075], [-5.996, 10.039, 7.097], [-0.015, 6.052, 8.489], [-4.045, 6.041, 8.512], [0.002, 1.997, 8.499], [-8.02, 10.003, 8.5], [-8.002, 5.966, 8.524], [0.06, 4.037, 9.873], [-4.17, 4.056, 9.924], [3.939, 3.984, 9.892], [-7.872, 7.977, 9.907], [-4.021, 7.993, 10.016], [-2.05, 4.134, 11.195], [-9.989, 7.954, 11.237], [1.981, 4.039, 11.518], [-5.996, 7.991, 11.557], [-6.061, 4.046, 11.592], [-0.002, 2.002, 12.689], [-0.123, 6.13, 12.799], [-8.04, 10.031, 12.841], [-8.038, 6.002, 12.964], [-4.161, 6.111, 13.484], [-1.98, 3.968, 13.574], [-10.082, 8.066, 13.684], [-2.066, 8.042, 15.388], [-6.611, 6.66, 15.463], [-4.705, 8.554, 15.439], [4.003, 3.994, 15.513], [-3.499, 3.438, 15.693], [1.979, 1.973, 15.542], [-1.463, 5.468, 15.708], [-0.702, 2.67, 15.604], [-7.35, 9.291, 15.607], [-4.078, 6.029, 17.186], [1.282, 4.705, 16.683], [-9.384, 7.299, 16.714], [-1.845, 3.794, 17.882], [-8.604, 10.581, 17.761], [-7.199, 5.118, 17.727], [-0.919, 6.885, 18.451], [0.384, 1.582, 18.311], [-6.404, 8.335, 18.299], [-2.308, 2.254, 20.076], [-9.006, 8.96, 19.946], [-3.652, 7.616, 19.997], [-0.306, 4.259, 20.082], [-7.001, 10.975, 19.959], [-5.675, 5.588, 20.004], [-2.98, 4.922, 20.103], [2.356, 3.611, 20.008], [-8.347, 6.279, 19.933], [-1.013, 6.95, 21.811], [0.315, 1.641, 21.739], [-6.285, 8.251, 21.639], [1.263, 4.702, 22.274], [-9.482, 7.444, 22.155], [-4.152, 6.087, 22.245], [-1.902, 3.805, 23.322], [-8.586, 10.547, 22.83], [-7.271, 5.229, 23.282]]}, "structure_relaxed_in_r2scan": {"lattice_angstrom": [[4.015, 4.015, 0.0], [-12.044, 8.029, 0.0], [-0.457, 0.46, 40.015]], "species": ["Pt", "Pt", "Pt", "Pt", "Pt", "Pt", "Pt", "Pt", "Pt", "Pt", "La", "Pt", "La", "La", "La", "La", "As", "As", "As", "As", "As", "Al", "Al", "Al", "Al", "Al", "As", "As", "As", "As", "As", "Ga", "Ga", "Ga", "Ga", "Ga", "As", "As", "As", "As", "As", "Al", "Al", "Al", "Al", "Al", "As", "As", "As", "As", "As", "Ga", "Ga", "Ga", "Ga", "Ga", "As", "As", "As", "As", "As", "Al", "Al", "Al", "Al", "Al", "As", "As", "As", "As", "As", "Ga", "Ga", "Ga", "Ga", "Ga", "As", "As", "As", "As", "As", "Al", "Al", "Al", "Al", "Al", "As", "As", "As", "As", "As", "Ga", "Ga", "Ga", "Ga", "Ga", "As", "As", "As", "As", "As", "La", "La", "La", "La", "La", "Pt", "Pt", "Pt", "Pt", "Pt", "Pt", "Pt", "Pt", "Pt", "Pt", "Pt", "La", "La", "La", "Pt", "Pt", "Pt", "La", "La", "La", "Pt", "Pt", "Pt", "Pt", "Pt", "Pt", "Pt", "Pt", "Pt", "La", "La", "La", "Pt", "Pt", "Pt", "La", "La", "La"], "cartesian_positions_angstrom": [[-4.801, 6.749, -15.612], [-5.524, 9.45, -15.665], [-7.499, 7.478, -15.678], [0.582, 5.298, -15.516], [-2.064, 6.084, -15.566], [-4.097, 3.991, -15.572], [-0.722, 0.585, -15.528], [1.405, 2.654, -15.532], [-10.149, 8.056, -15.493], [-1.99, 4.01, -13.787], [-8.168, 10.226, -13.582], [-6.061, 7.991, -13.527], [0.007, 2.023, -13.083], [-4.003, 5.971, -12.922], [-8.186, 6.144, -12.974], [-0.0, 6.052, -12.781], [-10.067, 8.057, -11.566], [2.044, 3.997, -11.511], [-2.061, 8.053, -11.48], [-1.98, 3.989, -11.264], [-6.018, 8.024, -11.138], [-9.996, 10.029, -10.021], [-1.965, 1.9, -9.911], [-2.014, 6.084, -9.894], [-6.057, 10.165, -9.93], [-6.036, 5.942, -9.867], [0.053, 1.986, -8.539], [0.019, 6.021, -8.516], [-4.015, 6.004, -8.479], [-8.048, 10.059, -8.516], [-8.059, 6.03, -8.493], [0.002, 3.997, -7.116], [0.002, 0.007, -7.087], [-8.021, 8.042, -7.098], [-3.984, 3.999, -7.071], [-4.039, 8.036, -7.081], [-10.032, 8.03, -5.666], [-2.007, 8.027, -5.674], [-6.032, 8.031, -5.654], [2.004, 4.019, -5.67], [-1.984, 4.008, -5.659], [-6.022, 10.037, -4.256], [-2.007, 6.022, -4.256], [-6.022, 6.022, -4.256], [-10.037, 10.037, -4.256], [-2.007, 2.007, -4.256], [-8.029, 6.022, -2.844], [0.0, 6.022, -2.844], [-4.015, 6.022, -2.844], [-8.029, 10.037, -2.844], [0.0, 2.007, -2.844], [-8.029, 8.029, -1.422], [-4.015, 4.015, -1.422], [-4.015, 8.029, -1.422], [0.0, 0.0, -1.422], [0.0, 4.015, -1.422], [-10.037, 8.029, 0.0], [-2.007, 8.029, 0.0], [-6.022, 8.029, 0.0], [2.007, 4.015, 0.0], [-2.007, 4.015, 0.0], [-6.022, 10.037, 1.411], [-2.007, 6.022, 1.411], [-6.022, 6.022, 1.411], [-10.037, 10.037, 1.411], [-2.007, 2.007, 1.411], [-8.029, 6.022, 2.822], [0.0, 6.022, 2.822], [-4.015, 6.022, 2.822], [-8.029, 10.037, 2.822], [0.0, 2.007, 2.822], [-8.029, 8.029, 4.245], [-4.015, 4.015, 4.245], [-4.015, 8.029, 4.245], [0.0, 0.0, 4.245], [0.0, 4.015, 4.245], [-10.032, 8.014, 5.655], [-2.006, 8.021, 5.665], [-6.026, 8.032, 5.667], [2.007, 4.011, 5.674], [-2.01, 4.02, 5.658], [-2.015, 2.023, 7.075], [-2.024, 6.012, 7.09], [-6.028, 6.018, 7.072], [-10.028, 10.009, 7.067], [-6.0, 10.04, 7.092], [-0.009, 6.039, 8.478], [-4.041, 6.041, 8.504], [0.009, 1.985, 8.474], [-8.024, 10.005, 8.481], [-8.008, 5.976, 8.51], [0.042, 4.016, 9.866], [-4.144, 4.044, 9.922], [3.952, 3.983, 9.89], [-7.896, 7.99, 9.905], [-4.026, 8.002, 10.007], [-2.036, 4.236, 11.181], [-9.992, 7.993, 11.238], [1.978, 4.071, 11.474], [-6.011, 8.01, 11.528], [-6.06, 4.091, 11.543], [0.004, 2.02, 12.775], [-0.195, 6.175, 12.909], [-8.054, 10.065, 12.931], [-8.034, 6.007, 13.022], [-4.213, 6.144, 13.545], [-1.984, 3.949, 13.571], [-10.059, 8.068, 13.704], [-2.062, 8.03, 15.388], [-6.622, 6.665, 15.467], [-4.713, 8.577, 15.453], [4.002, 3.991, 15.533], [-3.497, 3.448, 15.693], [1.975, 1.963, 15.57], [-1.479, 5.455, 15.707], [-0.699, 2.675, 15.626], [-7.346, 9.28, 15.631], [-4.094, 6.05, 17.21], [1.311, 4.687, 16.729], [-9.379, 7.3, 16.835], [-1.844, 3.797, 17.87], [-8.561, 10.546, 17.766], [-7.188, 5.12, 17.724], [-0.909, 6.879, 18.423], [0.388, 1.589, 18.334], [-6.397, 8.346, 18.344], [-2.302, 2.251, 20.06], [-9.015, 8.944, 19.95], [-3.638, 7.616, 19.988], [-0.299, 4.255, 20.058], [-6.992, 10.966, 19.96], [-5.667, 5.592, 19.99], [-2.971, 4.913, 20.098], [2.358, 3.612, 19.962], [-8.331, 6.266, 19.965], [-1.007, 6.96, 21.736], [0.346, 1.615, 21.705], [-6.281, 8.235, 21.627], [1.258, 4.709, 22.243], [-9.477, 7.422, 22.166], [-4.138, 6.102, 22.231], [-1.894, 3.822, 23.171], [-8.574, 10.541, 22.768], [-7.25, 5.196, 23.205]]}}], "notes_on_the_results": {"notes": ["in cell 1 the two interfaces together are rich in the semiconductor's anions, as the search could choose among a face's endings and add atoms; a real contact with fewer to draw on could have another barrier", "the search could add or remove atoms at the chemical potentials given, as if from a reservoir, and the interface energy includes what that gained; had the two crystals been their only source, with pure elements left over or the alloy's proportions shifted, the same cells would give 0.84 J/m², or less if those elements reacted in turn", "along (001) this ordered alloy is a stack of pure planes, and the search tried only three of each face's four endings, so which parent compound's layer meets the contact, and a surplus of up to a plane, may come from that limit or from only a slight preference"]}, "run_times": ["structure search with the learned potential PET-MAD, 2 runs (106 to 144 atoms): 371 to 769 s each on 16 vCPUs (AMD EPYC, Intel Xeon).", "r²SCAN relaxation in our DFT code (144 atoms): 589 s on 16 vCPUs (Intel Xeon).", "r²SCAN single point in our DFT code (144 atoms): 2,189 s on 16 vCPUs (Intel Xeon)."]}